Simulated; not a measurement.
{"formula": "MnAlSiO5", "space_group": "Pnnm", "property": "magnetocrystalline anisotropy and orbital moments", "method": {"name": "r²SCAN with spin–orbit coupling, in the projected form, by second variation, without the spins' canting", "program": "dft", "known_error": "Our tests hardly cover such a crystal, and so don't give its error. r²SCAN has no unique form for spins that can tilt. On 60 random magnets with small cells, in the DFT code but with older PAW data and coarser k-meshes, the spin–orbit part in its multicollinear form, which we trust less, differed from the projected form's by a median of 21%, and had the other sign for 6."}, "notes": ["None of the insulators with first-row d³ or high-spin d⁵ ions that we set against measurement had a measured anisotropy over 0.3 meV per magnetic atom. Where the calculated one was larger, PBE and r²SCAN have differed by as much as a factor of two or three.", "The anisotropy is for 0 K, and includes the dipolar energy. We haven't tested the orbital moments against measurements.", "An element's sites are numbered as they come in the structure.", "The remaining notes are on the crystal's structure and ground state.", "In our tests on oxides, the gap in r²SCAN with a U missed measured ones by 0.5 eV on average, and was about as often too wide as too narrow.", "r²SCAN+U can choose the wrong magnetic order, or give one to a crystal that really has none."], "caution": "Some of these results are doubtful; see the notes after them.", "values": {"anisotropy_constant_MJ_per_m3": 0.65, "anisotropy_energy_meV_per_magnetic_atom": 0.37, "easy_axis": "a", "hard_axis": "c", "direction_is_clear_of_the_known_error": null, "orbital_moments_μB": {"spins along a": {"Mn": -0.016}, "spins along b": {"Mn": -0.006}}}, "structure": {"cell": {"a": 8.027, "b": 8.114, "c": 5.65}, "sites": [["Mn", "4e", 0, 0, 0.2434], ["Al", "4g", 0.1233, 0.3637, 0], ["Si", "4g", 0.2511, 0.7444, 0], ["O", "4g", 0.0736, 0.1388, 0], ["O", "4g", 0.1052, 0.6012, 0], ["O", "4g", 0.4257, 0.6386, 0], ["O", "8h", 0.2489, 0.8557, 0.2382]], "relaxed_in": "r²SCAN+U (U = 1.7 eV on Mn)", "starting_structure": "a calculated one from the Materials Project"}, "ground_state": {"method": "r²SCAN+U", "program": "dft", "energy_above_hull_meV_per_atom": 0, "magnetic_order": "antiferromagnetic"}, "notes_on_the_results": {"notes": ["In the calculated order, spins are opposed in all of the Mn–Mn pairs at 2.75 Å and in all at 2.90 Å. The real crystal's pattern can be another.", "These values may be far off, even in sign, since it is an insulator whose Mn has 4 of one spin's d orbitals, and none of the other's, over 80% full.", "Spin–orbit coupling is added to the collinear state by second variation. In r²SCAN the spin moments within atomic spheres are Mn ±3.19, O4 ±0.04 μB. This calculation leaves out the U, so its moments and gap differ from the ground state's. Without spin–orbit coupling, and on a rough k-mesh, the gap is about 1.9 eV.", "The easiest direction comes out as a. Spins along b cost 0.374 meV per magnetic atom more, and along c, the hardest, 0.573. The barrier between the first two is K = 0.65 MJ/m³.", "In meV per magnetic atom, the energy along b less that along a is made of +0.373 from spin–orbit coupling in second variation and +0.001 from the dipolar fields between the atoms (without a sample's shape). Half the change in each element's spin–orbit energy is Mn +0.383, Al +0.000, Si +0.000, O −0.008. That splits what two elements cause together equally between them, and would add up to the first part if second order were exact.", "Orbital moments are means over a site's atoms, projected on orthogonalised (Löwdin) atomic orbitals, in second variation, and positive where parallel to the atom's spin.", "The dipolar part is summed over the spin density of the run without spin–orbit coupling. It leaves out each atom's field on itself, taking an atom to be all the points that lie nearest to it. With touching spheres as the atoms, it would be +0.015 meV per magnetic atom, in place of +0.001.", "In its projected form, r²SCAN sees the spin density only along the direction that is being tested, so a tilt of the spins away from that direction has no exchange field. Symmetry lets the spins cant when they lie along some of these directions. The projected form leaves out the energy of that canting, which can exceed the whole anisotropy, and reverse its sign. Second variation in the multicollinear form, which includes canting but can also give an ion a false anisotropy, above all one of spin ½, would make the whole energy along b less that along a +0.378 meV per magnetic atom, in place of +0.374.", "The finest k-mesh has 288 points, with a smearing of 0.05 eV. The directions are compared by their free energies at that smearing. The PAW data and the cutoff, of 594 eV, are the defaults of the DFT code."]}, "run_times": {"this_property": ["r²SCAN single point (32 atoms, 36 k-points, spin-polarised): 20 s on 8 vCPUs (Intel Xeon).", "NumPy and SciPy, dipolar sum over the spin density: 19 s on 8 vCPUs (Intel Xeon).", "r²SCAN single point with force-theorem magnetic anisotropy, continued from the converged state, 2 runs (32 atoms, 36 k-points, 288-point k-mesh for the non-self-consistent bands, spin-polarised): 3.5 to 4.5 min each on 8 vCPUs (Intel Xeon).", "Together these used 69 vCPU-minutes."]}}